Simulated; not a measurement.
{"reaction": "GaMe2(StBu) → GaMe2(SH) + Me2C=CH2", "what": "Loss of an alkene from StBu in (tert-butanethiolato)dimethylgallium, in the gas", "ligands": {"Me": "methyl", "StBu": "tert-butanethiolato", "SH": "sulfanyl"}, "about": "Each species is calculated as one uncharged molecule in vacuum, in its lowest form found, whatever its form in a real solid, liquid or vapour. Molecules are chosen to fill series, and some have never been made.", "series": ["Loss of an alkene from StBu in MMe2(StBu), in the gas", "Loss of an alkene from X in GaMe2X, in the gas"], "method": {"program": "The DFT code, in Gaussian basis sets, with all electrons and scalar relativity (X2C).", "structures": "Shapes, conformers and spins were searched with the learned potential OrbMol-v2. The lowest few of each spin were then relaxed in PBE0-D3(BJ), which also gave the harmonic vibrations. That used x2c-TZVPPall on C and H, and the energies' basis on other atoms.", "energies": "Single points on those structures, each with a search for lower electronic states, in x2c-TZVPPall (quadruple zeta from K on) with added diffuse functions, and with no counterpoise correction. Open shells are unrestricted, and so is a singlet where that lowers it. Each species has the spin that is lowest in ωB97M-V, which is the main method. ωB97M(2) is a double hybrid.", "CCSD(T)": "On restricted Hartree–Fock orbitals, in x2c-TZVPPall, plus MP2's change on going to x2c-QZVPPall with added diffuse functions. Hf to Hg instead have cc-pwCVTZ-PP and cc-pwCVQZ-PP, with core potentials. The valence is correlated, with any shells just under it, and the rest is frozen. It isn't extrapolated to a complete basis.", "thermal_terms": "An ideal gas at 1 bar, of rigid rotors with PBE0-D3(BJ)'s unscaled harmonic vibrations. The entropy of modes under about 100 cm⁻¹ is damped by Grimme's formula. Only one conformer counts, so entropies and free energies of floppy molecules are rough. All the methods share these terms, and the spin–orbit shift.", "charges_and_bond_orders": "Intrinsic charges and spin populations come from the DFT code's own form of intrinsic atomic orbitals, and bond orders are Wiberg–Mayer indices in similar orbitals.", "spin_orbit_coupling": "Only degenerate radicals' first-order lowering is counted, from their PBE0 orbitals, or for a free atom from the DFT code's built-in PBE atom."}, "check_against_measurements": "This kind of step is unchecked, as the check had no such case. On 16 measured enthalpies of reductive elimination (of H2, CH4, SiH4 or a halogen, mostly from groups 13 and 14), ωB97M-V is off by a mean of 11 kJ/mol (3.7%), and passes the marks that were set beforehand.", "check_of_the_search": "Of 139 random reactions that were searched again, with 2.5 times the effort and other random starts, 0 of 263 species and 2 of 32 saddles came out over 4 kJ/mol lower. The largest fall in a barrier was 41 kJ/mol (13%). The reaction enthalpies moved by a mean of 0.1 kJ/mol (0.04%). That leaves out 1 whose repeat hadn't ended.", "products_less_reactants": {"enthalpy_at_298_K_kJ_per_mol": {"ωB97M-V": 65.2, "PBE0-D3(BJ)": 73.0, "r²SCAN-D4": 65.6, "ωB97M(2)": 69.5, "CCSD(T)": 67.7}, "agreement": "The 5 values agree on its sign. They span 8 kJ/mol, or 12% of ωB97M-V's.", "its_parts_kJ_per_mol": {"ωB97M-V electronic energy": 80.1, "spin–orbit shift": 0.0, "PBE0-D3(BJ) zero-point energy": -17.5, "heating to 298 K": 2.6}, "PBE0-D3(BJ)_entropy_at_298_K_J_per_mol_K": 196, "ωB97M-V_Gibbs_energy_at_1_bar_kJ_per_mol": {"298 K": 7, "500 K": -34, "700 K": -74}, "D3(BJ)_dispersion's_part_of_PBE0's_value_kJ_per_mol": 18.6}, "barrier": {"path": "One step, in the reactant's spin, in which a hydrogen moves from the alkyl group's second carbon to the ligand's donor atom, whose bond to that group breaks. No other mechanism was searched, and one may be faster.", "search": "It's the lowest found in 24 tries with the learned potential OrbMol-v2, refined in PBE0-D3(BJ). It was followed downhill to both sides in PBE0-D3(BJ) too.", "check_against_measurements": "This kind of step is unchecked, as the check had no such case. A check on 9 measured activation energies (of β-hydride elimination from alkyls of B, Al and Ga, and of the decay of SiH4, Si2H6 and GeH4) missed its marks, as only 5 gave a saddle in PBE0. With ωB97M-V added for such saddles, 9 of the same cases give one, and ωB97M-V is off by a mean of 10 kJ/mol (6.3%), and most on Si2H6, whose saddle lies under its products. Its changes between like molecules are 83% off, and too few are clear for a verdict.", "from_the_separate_reactants_to_the_saddle_without_tunnelling": {"enthalpy_at_298_K_kJ_per_mol": {"ωB97M-V": 246.0, "PBE0-D3(BJ)": 225.5, "r²SCAN-D4": 203.7, "ωB97M(2)": 250.3, "CCSD(T)": 247.4}, "agreement": "The 5 values agree on its sign. They span 47 kJ/mol, or 19% of ωB97M-V's.", "its_parts_kJ_per_mol": {"ωB97M-V electronic energy": 264.2, "spin–orbit shift": 0.0, "PBE0-D3(BJ) zero-point energy": -20.9, "heating to 298 K": 2.8}, "PBE0-D3(BJ)_entropy_at_298_K_J_per_mol_K": 39, "ωB97M-V_Gibbs_energy_at_1_bar_kJ_per_mol": {"298 K": 234, "500 K": 228, "700 K": 223}, "D3(BJ)_dispersion's_part_of_PBE0's_value_kJ_per_mol": 5.3}, "saddle_in_PBE0-D3(BJ)": {"imaginary_wavenumber_cm⁻¹": 852, "breaking": [{"bond": "C–H", "length_Å": 1.216, "order": 0.6}, {"bond": "S–C", "length_Å": 2.852, "order": 0.33}], "forming": [{"bond": "S–H", "length_Å": 1.896, "order": 0.27}], "moving_hydrogen's_intrinsic_charge_e": 0.23, "centre's_intrinsic_charge_e": 0.73, "atoms_Å": "Ga 0.000 0.000 0.000; C 0.184 1.795 -0.791; H -0.772 2.323 -0.741; H 0.911 2.388 -0.232; H 0.499 1.743 -1.833; C -0.354 -0.212 1.922; H 0.425 0.281 2.508; H -1.305 0.262 2.182; H -0.397 -1.263 2.205; C -2.452 -0.908 -3.388; C -1.847 -2.252 -3.293; C -2.275 -3.157 -2.295; C -0.910 -2.693 -4.346; S 0.117 -1.727 -1.294; H -2.846 -0.580 -2.428; H -1.753 -0.170 -3.775; H -3.297 -0.974 -4.089; H -1.423 -2.815 -1.499; H -2.094 -4.212 -2.483; H -3.218 -2.929 -1.805; H -1.511 -3.083 -5.182; H -0.301 -1.875 -4.724; H -0.270 -3.502 -3.998"}}, "rates": {"method": "Transition-state theory for this one path, with no tunnelling or recrossing. It's capped where the step or its reverse would outrun the collisions of hard spheres 5 Å across. It's the forward rate alone, in the high-pressure limit, so a small molecule at a reactor's pressure can be far slower, and a surface far faster. The rates aren't checked against measurements, and an error of 10 kJ/mol changes one 8-fold at 300 °C. The methods share their entropies, whose error can be tenfold too, and isn't in the spread.", "200 °C": {"log10_of_the_rate_per_s": {"ωB97M-V": -12.3, "PBE0-D3(BJ)": -10.1, "r²SCAN-D4": -7.6, "ωB97M(2)": -12.8, "CCSD(T)": -12.5}, "spread_across_methods_in_powers_of_ten": 5.1, "in_ωB97M-V": {"set_by": "the saddle", "ΔH_kJ_per_mol": 246, "log10_of_the_prefactor_of_exp(−ΔH/RT)_per_s": 14.9}}, "300 °C": {"log10_of_the_rate_per_s": {"ωB97M-V": -7.6, "PBE0-D3(BJ)": -5.7, "r²SCAN-D4": -3.7, "ωB97M(2)": -7.9, "CCSD(T)": -7.7}, "spread_across_methods_in_powers_of_ten": 4.2, "in_ωB97M-V": {"set_by": "the saddle", "ΔH_kJ_per_mol": 246, "log10_of_the_prefactor_of_exp(−ΔH/RT)_per_s": 14.9}}, "400 °C": {"log10_of_the_rate_per_s": {"ωB97M-V": -4.2, "PBE0-D3(BJ)": -2.6, "r²SCAN-D4": -0.9, "ωB97M(2)": -4.5, "CCSD(T)": -4.3}, "spread_across_methods_in_powers_of_ten": 3.6, "in_ωB97M-V": {"set_by": "the saddle", "ΔH_kJ_per_mol": 246, "log10_of_the_prefactor_of_exp(−ΔH/RT)_per_s": 14.9}}}, "species": [{"species": "GaMe2(StBu)", "name": "(tert-butanethiolato)dimethylgallium", "formula": "C6H15GaS", "spin": "singlet", "starts_relaxed": {"by the learned potential": 32, "by DFT, until clearly higher": 1}, "in_PBE0-D3(BJ)": {"bonds_to_the_centre": [{"ligand": "Me", "count": 2, "distances_Å": {"Ga–C": 1.959}, "bond_order": 0.88, "relaxed_force_constant_N_per_m": 228, "ligand's_intrinsic_charge_e": -0.29}, {"ligand": "StBu", "count": 1, "distances_Å": {"Ga–S": 2.196}, "bond_order": 1.13, "relaxed_force_constant_N_per_m": 200, "ligand's_intrinsic_charge_e": -0.18}], "angles_degrees": {"C–Ga–C": [123], "C–Ga–S": [112, 125]}, "centre's_charge_e": {"intrinsic": 0.76, "Bader": 1.28}, "dipole_moment_D": 1.76, "highest_filled_level_eV": -6.73, "orbital_gap_eV": 6.23, "zero_point_energy_kJ_per_mol": 513.3, "entropy_at_298_K_J_per_mol_K": 468, "strongest_harmonic_infrared_bands_[cm⁻¹,km/mol]": [[592, 45], [784, 90], [1190, 59], [3042, 96], [3119, 60]], "atoms_Å": "Ga 0.000 0.000 0.000; C -1.295 1.440 -0.292; H -2.215 1.100 -0.766; H -1.542 1.915 0.659; H -0.847 2.199 -0.938; C 1.211 -0.055 1.534; H 1.793 0.867 1.589; H 0.634 -0.132 2.459; H 1.895 -0.901 1.479; C -0.745 -0.287 -3.497; C -0.889 -1.607 -2.756; C -2.310 -1.794 -2.247; C -0.514 -2.761 -3.678; S 0.309 -1.704 -1.350; H -1.015 0.558 -2.864; H 0.279 -0.145 -3.844; H -1.408 -0.278 -4.369; H -2.602 -0.987 -1.575; H -2.409 -2.737 -1.710; H -3.009 -1.801 -3.089; H -1.191 -2.779 -4.537; H 0.507 -2.652 -4.048; H -0.590 -3.718 -3.161"}}, {"species": "GaMe2(SH)", "name": "dimethyl(sulfanyl)gallium", "formula": "C2H7GaS", "spin": "singlet", "starts_relaxed": {"by the learned potential": 24, "by DFT, until clearly higher": 1}, "in_PBE0-D3(BJ)": {"bonds_to_the_centre": [{"ligand": "Me", "count": 2, "distances_Å": {"Ga–C": 1.952}, "bond_order": 0.88, "relaxed_force_constant_N_per_m": 236, "ligand's_intrinsic_charge_e": -0.29}, {"ligand": "SH", "count": 1, "distances_Å": {"Ga–S": 2.211}, "bond_order": 1.09, "relaxed_force_constant_N_per_m": 195, "ligand's_intrinsic_charge_e": -0.24}], "angles_degrees": {"C–Ga–C": [128], "C–Ga–S": [115, 117]}, "centre's_charge_e": {"intrinsic": 0.81, "Bader": 1.3}, "dipole_moment_D": 2.02, "highest_filled_level_eV": -7.31, "orbital_gap_eV": 6.69, "zero_point_energy_kJ_per_mol": 212.5, "entropy_at_298_K_J_per_mol_K": 374, "strongest_harmonic_infrared_bands_[cm⁻¹,km/mol]": [[381, 37], [552, 23], [604, 38], [735, 39], [784, 74]], "atoms_Å": "Ga 0.000 0.000 0.000; C -1.691 -0.909 0.356; H -2.518 -0.447 -0.185; H -1.629 -1.962 0.080; H -1.910 -0.858 1.425; C 0.262 1.753 -0.813; H 0.050 1.695 -1.883; H -0.426 2.483 -0.382; H 1.284 2.109 -0.684; S 1.859 -1.047 0.580; H 1.242 -2.145 1.044"}}, {"species": "Me2C=CH2", "name": "isobutene", "formula": "C4H8", "smiles": "C=C(C)C", "spin": "singlet"}], "run_times": ["search over shapes, conformers and spins, with the learned potential OrbMol-v2, 3 runs (11 to 23 atoms): 18 to 189 s each on 4 vCPUs (AMD EPYC, Intel Xeon).", "PBE0-D3(BJ) relaxations and vibrations, in the DFT code (23 atoms): 242 s on 8 vCPUs (AMD EPYC).", "single points in four functionals, with PBE0's charges and bond orders, in the DFT code, 2 runs (23 atoms): 183 to 301 s each on 8 vCPUs (AMD EPYC).", "PBE0-D3(BJ) relaxations and vibrations, in the DFT code, 2 runs (11 to 12 atoms): 16 to 97 s each on 4 vCPUs (AMD EPYC).", "single points in four functionals, with PBE0's charges and bond orders, in the DFT code, 2 runs (11 to 12 atoms): 53 to 55 s each on 4 vCPUs (AMD EPYC).", "CCSD(T) in a triple-zeta basis, and MP2 in a quadruple-zeta one, in the DFT code, 2 runs (23 atoms): 486 to 563 s each on 32 vCPUs (AMD EPYC, Intel Xeon).", "CCSD(T) in a triple-zeta basis, and MP2 in a quadruple-zeta one, in the DFT code (11 atoms): 25 s on 16 vCPUs (AMD EPYC).", "CCSD(T) in a triple-zeta basis, and MP2 in a quadruple-zeta one, in the DFT code (12 atoms): 16 s on 8 vCPUs (AMD EPYC).", "search for the saddle point, with the learned potential OrbMol-v2 (23 atoms): 364 s on 4 vCPUs (AMD EPYC).", "PBE0-D3(BJ) saddle search and vibrations, in the DFT code (23 atoms): 878 s on 8 vCPUs (AMD EPYC)."]}